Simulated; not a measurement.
{"formula": "Ag2PbAuCl8", "space_group": "P2/m", "property": "band gap", "method": {"name": "HSE06, without phonons or spin–orbit coupling", "program": "dft", "known_error": "In our tests HSE06 and r²SCAN disagreed on which magnets are half-metals, as on Co₂MnSi and Co₂FeSi, and we have no test of one spin's gap against measurement."}, "notes": ["HSE06 exaggerates a metal's splitting of the spins, and can make a half-metal of one that really has no such gap, or no moments.", "The calculation keeps the crystal's symmetry, so it could miss a gap that needs orbitals or charges to order, or atoms to pair.", "The remaining notes are on the crystal's structure and ground state.", "Without a U, r²SCAN+rVV10 can turn an insulating oxide or halide with moments into a metal.", "r²SCAN+rVV10 can give a metal moments that are too large, or that the real one lacks, and can choose the wrong order."], "caution": "The crystal's structure or ground state is in some doubt; see the notes after the results.", "values": {"band_gap_eV": 0.0, "gap_of_one_spin_eV": 0.89, "sizes_of_the_largest_moments_within_atomic_spheres_μB": {"Ag": 0.19, "Cl": 0.17}}, "structure": {"cell": {"a": 6.007, "b": 7.787, "c": 6.753, "beta": 89.84}, "sites": [["Ag", "2i", 0, 0.2589, 0], ["Pb", "1g", 0.5, 0, 0.5], ["Au", "1h", 0.5, 0.5, 0.5], ["Cl", "2m", 0.2062, 0, 0.1591], ["Cl", "2n", 0.2322, 0.5, 0.1378], ["Cl", "4o", 0.2623, 0.2945, 0.6415]], "relaxed_in": "r²SCAN+rVV10", "starting_structure": "a calculated one from the Alexandria database"}, "ground_state": {"method": "r²SCAN+rVV10", "program": "dft", "energy_above_hull_meV_per_atom": 86, "band_gap_eV": 0.0, "band_gap_with_spin_orbit_eV": 0.0, "magnetic_order": "ferromagnetic", "kind_of_order_is_decided_in_this_method": false}, "notes_on_the_results": {"notes": ["It is a half-metal in HSE06: the majority spin has a gap of 0.89 eV, with the Fermi level about 0.6 eV above the gap's lower edge.", "In r²SCAN+rVV10 it isn't a half-metal.", "The remaining notes are on the crystal's structure and ground state.", "The crystal's strongest bonds, judged by their lengths, formed layers before its relaxation, and now form a three-dimensional network.", "The magnetic order is undecided, since the lowest states are too close to rank with confidence."]}, "run_times": {"this_property": ["HSE06 single point with band energies (12 atoms, 54 k-points, bands at 12 k-points, spin-polarised): 62 s on 16 vCPUs (Intel Xeon).", "PBEsol+U single point (12 atoms, 8 k-points, spin-polarised): 6 s on 4 vCPUs (Intel Xeon).", "HSE06 single point (12 atoms, 54 k-points, spin-polarised): 85 s on 16 vCPUs (Intel Xeon).", "Together these used 40 vCPU-minutes."]}}